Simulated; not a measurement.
{"film": "amorphous InGaZnO₄ (cooled at 3 K/ps)", "defect": "two H in an oxygen vacancy", "series": "Pairs of H in oxygen vacancies in amorphous InGaZnO₄ (cooled at 3 K/ps), from site to site", "method": "Plane-wave PAW DFT in our DFT code, at the one k-point (¼, ¼, ¼) and at the film's own fixed lattice. r²SCAN found the structures, with the middle of a smooth cutoff at 330 eV in the searches and then at 540 eV. HSE06, DD-PBE0 and HISS are single points at those structures, at 510 eV. DD-PBE0 has 1/ε∞ = 0.275 of exact exchange, by the film's calculated ε∞, and HISS is a double range-separated hybrid. An even number of electrons was relaxed without spin, and then tested for a lower magnetic state in r²SCAN, but in the hybrids only at saddles with a narrow gap. \"HSE06, relaxed\" is no single point, but has each structure converged again in HSE06. At each charge DFT relaxed starting structures about the site, and for a full shell that stayed there a learned potential proposed more. The lowest form at the site was taken, which needn't be the lowest in the cell. Where hops were searched, it then settled, step by step, into any lower minimum that it reaches with its electrons kept, either over less than 0.2 eV or, if that minimum is no hop away, by a way no higher than its lowest hop. Values are for the settled form unless they say otherwise. At charge 0 only forms with both H on metals were searched, and others may lie lower. At +2, which was searched less widely, the pair is H₂, or one H on metal with a hydroxyl near it. A formation energy has the Fermi level at the conduction edge, counts O from ½O₂ and H from ½H₂ at rest, and has Kumagai and Oba's correction for a charge's images. A level (q/q′) is the Fermi level at which those charges tie. Levels are counted from the same method's conduction edge in the perfect cell, with its atoms at rest, so a negative one is in the gap and a positive one in the band. That edge is at Γ, from a 2×2×2 mesh. Electrons that spread over more than a quarter of the atoms are the band's, and give no value. Atoms' shares and charges, lengths and harmonic wavenumbers are r²SCAN's. A free energy adds the ideal gas and three modes for each atom that comes or goes, and no other change in the film's vibrations or edges. To see whether the glass itself had relaxed, each full shell's form was undone, with any missing O put back in the best of up to 25 holes. A form one hop away wasn't, and may include such a gain. It's the end of one of the lowest few hops, and others may end lower. In, Ga and Zn count as bonded to O within 2.65, 2.35 and 2.5 Å, and to H within 2.45, 2.2 and 2.25. A bond to O is broken or made if it passes that by 0.15 Å on both sides. Coordinates are in Å from the O, the vacant site, the H or the middle of two H.", "film's_making": "The film is modelled by 8 cubic, periodic and stoichiometric cells of 168 atoms, with no surface and no hydrogen of their own. A learned potential cooled each from a melt, at 3 K/ps from 1,900 to 700 K, at no pressure. r²SCAN relaxed the cells to zero pressure, though a cube keeps a shear stress of about 1 GPa, and aged them: it put a vacancy (neutral, and +2) or a proton at each O, or a hydride beside each metal atom, relaxed, undid that and relaxed again, and kept any form that was over 0.04 eV lower with no O–O or metal–metal bond. A wider search can still find lower ones. A sputtered or ALD film isn't made so, and its structure may differ.", "known_errors": "At 34 sites r²SCAN's search was repeated with twice the effort and another seed. Of their 60 forms, 49 kept their energy within 0.05 eV. Seven came out lower, by up to 0.4 eV (about 30% of r²SCAN's gap), and four higher, by up to 0.75. Forms in five compositions were relaxed again in cells eight times as large, in r²SCAN at the lower cutoff and with no new search. Some bare vacancies then gave their electrons to the band, and fell by 0.4 to 1.5 eV (30% of r²SCAN's gap or more), so the small cell can hold forms that a film wouldn't. They were all three neutral ones whose filled level lay within 0.3 eV of the conduction edge, three of 13 from there to 0.7, and seven of nine at +1 within 0.6, but none of 13 deeper forms. With electrons kept at the defect, 39 levels moved by 0.05 eV (root mean square; 4% of that gap), and 81 formation energies by 0.06, but 20 others, in which more than five atoms move over 0.5 Å, by 0.18 (15%). At the same structures, 16 r²SCAN levels differed in VASP by 0.04 eV, and 40 formation energies by 0.07 (root mean squares; 3 and 5% of the gap). From each method's conduction edge, 29 levels lay on average 0.57 eV higher in r²SCAN than in the RPA with G₀W₀'s edge, and 0.40 higher in HSE06 (19 and 14% of G₀W₀'s gap). DD-PBE0's and HISS's differed from the RPA's by 2 and 5% of it (root mean squares), though their gaps are 17% wider.", "lab_check": "We found no measured thermodynamic level or formation energy of this defect in an amorphous film, so those and their trends with composition are unchecked. HSE06's gap of amorphous InGaZnO₄ is 21% under measured ones, and DD-PBE0's and HISS's are 8 to 9% over.", "cell": {"atoms": "In24 Ga24 Zn24 O96", "side_Å": 12.76, "film's_density_g/cm³": 5.88}, "site": "cell 4, site 88 (In2Ga), an O that was chosen at random, apart from its cell's others", "that_O_in_the_perfect_film": {"its_metals_(and_how_many_O_each_has)": "Ga at 1.84 Å (4 O), In at 2.06 Å (6 O), In at 2.12 Å (6 O)", "Bader_charge_e": -1.28, "electron's_potential_energy_over_the_mean_at_O_eV": -0.09, "atoms_within_3.5_Å_xyz": "O 0.00 0.00 0.00; Ga 0.22 1.54 0.99; In 0.09 0.11 -2.05; In 1.08 -1.75 0.49; O -1.36 2.35 0.60; O 2.43 -0.43 1.49; O 1.91 -1.32 -1.75; O 0.00 -1.79 2.40; O 1.77 1.52 -2.05; O 0.37 1.35 2.81; O -2.29 -2.16 0.17; O -3.16 0.53 -0.47; Ga -2.80 -1.07 -1.27; O -1.57 -1.18 -2.61; O 1.59 2.84 0.59; Zn -2.24 -1.48 2.15"}, "cell's_gap_eV": {"r²SCAN": 1.55, "HSE06": 2.65, "DD-PBE0": 3.59, "HISS": 3.59, "HSE06, relaxed": 2.69}, "calculated_static_permittivity_in_the_correction": 12.8, "charges": [{"charge": "+2", "starting_structures": "31, of which 1 went to another place or bonding", "hydrogen_is": "one H on metal and a hydroxyl", "hydrogen": [{"nearest_O_Å": 2.525, "its_metals": "Ga at 1.67 Å (3 O), In at 2.04 Å (5 O), In at 2.40 Å (5 O)", "other_H_Å": 4.101, "Bader_charge_e": -0.47}, {"nearest_O_Å": 0.98, "next_O_Å": 2.28, "between_those_O_Å": 3.24, "nearest_O's_metals": "Zn at 2.13 Å (4 O), In at 2.20 Å (6 O), In at 2.20 Å (5 O)", "other_H_Å": 4.101, "Bader_charge_e": 0.62}], "from_the_chosen_site_Å": 1.82, "film's_change": {"furthest_move": "Zn by 0.82 Å", "move_over_0.5_Å": "1 Zn and 1 In", "bonds_broken": "2 In–O and 1 Zn–O", "bonds_made": "2 In–O and 1 Zn–O"}, "atoms_within_3.5_Å_xyz": "In 1.03 -0.11 1.05; O 1.30 0.55 -0.97; O 0.08 -1.96 0.31; H -0.16 1.93 0.66; H 0.16 -1.93 -0.66; In -0.32 1.89 -1.38; O -1.91 0.54 -1.92; O -2.66 -0.45 0.84; O -0.18 -0.17 2.87; O 0.08 -1.46 -2.89; O 2.09 1.37 2.08; In -2.02 -2.50 0.64; Ga -3.19 0.58 -0.63; O 2.51 -1.65 1.64", "H's_wavenumbers_cm⁻¹": [3512, 1506, 958, 854, 803, 694], "formation_energy_eV": {"r²SCAN": 2.9, "HSE06": 3.18, "DD-PBE0": 4.0, "HISS": 4.23, "HSE06, relaxed": 3.23}, "of_which_the_images'_correction_in_r²SCAN_eV": 0.4, "to_add_for_a_free_energy_eV": {"for its O, against 0.2 bar of O₂": {"100 °C": -0.4}, "for its H, against 0.05 bar of H₂": {"100 °C": 0.75}, "note": "Those two gases can't be in equilibrium together. In H₂, water sets a far lower potential for O, which wasn't calculated."}}, {"charge": "+1", "starting_structures": "2, of which 2 gave electrons to the conduction band", "no_form": "r²SCAN found none here, and the hybrids weren't tried."}, {"charge": "0", "starting_structures": "39", "hydrogen_is": "two H on metals", "hydrogen": [{"nearest_O_Å": 2.619, "its_metals": "Zn at 1.53 Å (4 O)", "other_H_Å": 2.761, "Bader_charge_e": -0.37}, {"nearest_O_Å": 2.631, "its_metals": "Ga at 1.66 Å (3 O), In at 1.98 Å (5 O)", "other_H_Å": 2.761, "Bader_charge_e": -0.46}], "from_the_chosen_site_Å": 1.27, "film's_change": {"furthest_move": "Zn by 1.24 Å", "move_over_0.5_Å": "3 Zn and 1 O", "bonds_broken": "4 Zn–O", "bonds_made": "4 Zn–O"}, "atoms_within_3.5_Å_xyz": "H -0.95 -0.14 0.99; H 0.95 0.14 -0.99; Ga 1.02 1.43 0.04; Zn -1.29 -1.62 0.81; O -0.56 2.21 -0.37; O 1.26 1.22 1.84; O 1.12 -2.08 1.27; O -2.39 0.38 -1.49; O -1.50 -2.37 -1.04; In 0.86 0.03 -2.97; In 2.30 -2.13 -0.62; In 2.28 -0.65 2.28; Ga -1.93 2.60 0.85; O 3.28 -0.57 0.39; Ga -2.10 -1.18 -2.39", "H's_wavenumbers_cm⁻¹": [1863, 1585, 876, 679, 606, 564], "formation_energy_eV": {"r²SCAN": 4.33, "HSE06": 4.23, "DD-PBE0": 4.23, "HISS": 4.4, "HSE06, relaxed": 4.22}, "a_lower_form_one_hop_away": {"hop": "from two H on metals to H₂", "barrier_in_r²SCAN_eV": 0.94, "formation_energy_eV": {"r²SCAN": 4.25, "HSE06": 4.15, "DD-PBE0": 4.18, "HISS": 4.51, "HSE06, relaxed": 4.14}}, "to_add_for_a_free_energy_eV": {"for its O, against 0.2 bar of O₂": {"100 °C": -0.4}, "for its H, against 0.05 bar of H₂": {"100 °C": 0.61}, "note": "Those two gases can't be in equilibrium together. In H₂, water sets a far lower potential for O, which wasn't calculated."}}], "level_(+2/0)_from_the_conduction_edge_eV": {"r²SCAN": 0.72, "HSE06": 0.52, "DD-PBE0": 0.11, "HISS": 0.09, "HSE06, relaxed": 0.49}, "that_level_with_the_lower_forms_one_hop_away_eV": {"r²SCAN": 0.67, "HSE06": 0.49, "DD-PBE0": 0.09, "HISS": 0.14, "HSE06, relaxed": 0.45}, "stable_charge_at_the_conduction_edge,_before_any_hop": {"r²SCAN": "+2", "HSE06": "+2", "DD-PBE0": "+2", "HISS": "+2", "HSE06, relaxed": "+2"}, "those_methods_agree_on_it": true, "formation_energy_of_this_site's_vacancy_with_no_H,_before_any_settling_elsewhere,_by_charge_eV": {"+2": {"r²SCAN": 3.47, "HSE06": 3.74, "DD-PBE0": 4.62, "HISS": 5.06, "HSE06, relaxed": 3.78}, "0": {"r²SCAN": 3.78, "HSE06": 3.61, "DD-PBE0": 3.68, "HISS": 4.09, "HSE06, relaxed": 3.61}}, "energy_of_filling_it_from_H₂,_for_each_H,_with_electrons_at_the_conduction_edge_eV": {"from charge 0 to 0": {"r²SCAN": 0.27, "HSE06": 0.31, "DD-PBE0": 0.28, "HISS": 0.15, "HSE06, relaxed": 0.31}, "from charge +2 to 0": {"r²SCAN": 0.43, "HSE06": 0.24, "DD-PBE0": -0.2, "HISS": -0.33, "HSE06, relaxed": 0.22}}, "note_on_the_runs": "A run of rough relaxations has up to four, with the time of all and the steps of the longest.", "run_times": ["rough r²SCAN relaxations of a search, in our DFT code, 29 runs (168 to 169 atoms): 49 to 655 s each on 8 vCPUs (AMD EPYC).", "relaxations with a learned potential, and not DFT, 2 runs (169 atoms): 7 to 15 s each on one shared H100.", "r²SCAN relaxation and single point, in our DFT code, 4 runs (168 to 169 atoms): 178 to 226 s each on 8 vCPUs (AMD EPYC).", "single points in HSE06, DD-PBE0, HISS, with the search for lower states, in our DFT code, 3 runs (168 to 169 atoms): 43 to 74 s each on one H200.", "HSE06 relaxation and single point, in our DFT code, 3 runs (168 to 169 atoms): 19 to 26 s each on one H200.", "r²SCAN force constants by finite differences, in our DFT code, 3 runs (168 to 169 atoms): 193 to 464 s each on 8 vCPUs (AMD EPYC, Intel Xeon).", "the molecule O₂ in each method, in our DFT code (2 atoms): 256 s on 8 vCPUs (AMD EPYC).", "the molecule H₂ in each method, in our DFT code (2 atoms): 149 s on 8 vCPUs (AMD EPYC).", "single points in r²SCAN, HSE06, DD-PBE0, HISS, with the search for lower states, in our DFT code (168 atoms): 173 s on one H200.", "single points in HSE06, with the search for lower states, in our DFT code (168 atoms): 38 s on one H200."]}